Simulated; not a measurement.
{"formula": "CaZn2F6", "space_group": "C2/m", "property": "electric field gradients and quadrupole couplings", "method": {"name": "r²SCAN", "program": "dft", "known_error": "In our tests on 74 crystals, 83 quadrupole couplings of various elements lay typically 10% from the measured ones, and within 25% four times in five, though small ones can be far off."}, "notes": ["The gradients are for atoms at rest. Vzz is the tensor's principal value of largest size. A coupling is the size of eQVzz/h, for the isotope's tabulated quadrupole moment Q (Stone, IAEA, INDC(NDS)-0833, 2021). A site's number counts its element's sites in the structure's order.", "The remaining notes are on the crystal's structure and ground state.", "The gap of a halide in r²SCAN is typically 25 to 35% too narrow, by our tests."], "caution": "Some of these results are doubtful; see the notes after them.", "structure": {"cell": {"a": 10.235, "b": 3.87, "c": 7.086, "beta": 119.73}, "sites": [["Ca", "2a", 0, 0, 0], ["Zn", "4i", 0.1737, 0, 0.6054], ["F", "4i", 0.0161, 0, 0.693], ["F", "4i", 0.2829, 0, 0.4074], ["F", "4i", 0.3526, 0, 0.8966]], "relaxed_in": "r²SCAN", "starting_structure": "a calculated one from the Alexandria database"}, "values": {"sites": {"Ca": {"Vzz_1e21_V_per_m2": 3.54, "asymmetry": 0.33, "isotope": "43Ca", "quadrupole_coupling_size_MHz": 3.49, "highest_NQR_line_MHz": 0.739}, "Zn": {"Vzz_1e21_V_per_m2": -2.31, "asymmetry": 0.97, "Vzz_axis": "towards a neighbouring F", "isotope": "67Zn", "quadrupole_coupling_size_MHz": 6.82, "highest_NQR_line_MHz": 1.81}, "F1": {"Vzz_1e21_V_per_m2": -5.91, "asymmetry": 0.41}, "F2": {"Vzz_1e21_V_per_m2": 6.53, "asymmetry": 0.81}, "F3": {"Vzz_1e21_V_per_m2": 4.79, "asymmetry": 0.56}}}, "ground_state": {"method": "r²SCAN", "program": "dft", "energy_above_hull_meV_per_atom": 37, "magnetic_order": "none"}, "notes_on_the_results": {"notes": ["Where the asymmetry is near 1, Vzz's sign and axis say little.", "The remaining notes are on the crystal's structure and ground state.", "Another structure of this formula, one from Alexandria in space group P-31m, lies 20 meV per atom below the crystal."]}, "run_times": {"this_property": ["r²SCAN single point with electric field gradients (9 atoms, 300 k-points): 14 s on 4 vCPUs (AMD EPYC)."]}}